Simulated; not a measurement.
{"formula": "CoFe2(PO4)3", "space_group": "R-3c", "property": "a calculation that gave no result", "of": {"calculation": "magnetocrystalline anisotropy", "settings": {"functional": "r2SCAN", "self-consistent": false}}, "method": {"name": "magnetocrystalline anisotropy, for the crystal as relaxed in r²SCAN+U (U = 2.3 eV on Co and 2.5 eV on Fe)", "program": "dft"}, "notes": ["The remaining notes are on the crystal's structure and ground state.", "In our tests on oxides, the gap in r²SCAN with a U missed measured ones by 0.5 eV on average, and was about as often too wide as too narrow.", "r²SCAN+U can choose the wrong magnetic order, or give one to a crystal that really has none."], "caution": "The crystal's structure or ground state is in some doubt; see the notes after the results.", "structure": {"cell": {"a": 8.566, "c": 20.042}, "sites": [["Co", "6b", 0, 0, 0], ["Fe", "12c", 0, 0, 0.1457], ["P", "18e", 0.2983, 0, 0.25], ["O", "36f", 0.0099, 0.177, 0.9285], ["O", "36f", 0.0128, 0.2053, 0.3121]], "relaxed_in": "r²SCAN+U (U = 2.3 eV on Co and 2.5 eV on Fe)", "starting_structure": "a calculated one from the Alexandria database"}, "ground_state": {"method": "r²SCAN+U", "program": "dft", "energy_above_hull_meV_per_atom": 60, "magnetic_order": "antiferromagnetic", "kind_of_order_is_decided_in_this_method": false}, "notes_on_the_results": {"notes": ["The anisotropy is not settled, since the spins' response to spin–orbit coupling comes out unstable. An unstable response may be the method's fault, or the calculated collinear order may be no minimum.", "The remaining notes are on the crystal's structure and ground state.", "The magnetic order is undecided, since the runs disagree on how the lowest states rank.", "Against the structure on which the magnetic orders were first compared, the lowest one's relaxation strains the crystal by up to 2.2% and shifts atoms by up to 0.09 Å."]}, "run_times": {"this_calculation": ["r²SCAN single point with force-theorem magnetic anisotropy, stopped by an error, 3 runs (36 atoms, 48 k-points, spin-polarised): 2.1 to 5.1 min each on 16 vCPUs (AMD EPYC), summing to 9.6 min."]}}